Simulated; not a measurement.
{"formula": "Cs2TlScI6", "space_group": "R-3", "property": "relaxed structure and formation energy", "method": {"name": "r²SCAN+rVV10", "program": "our DFT code"}, "notes": ["A learned potential took the relaxation's first steps, and DFT finished it. No distortion of lower symmetry was looked for, except any that an order of spins or orbitals brings, so the crystal may be unstable against one.", "The values with spin–orbit coupling rest on a further run, with no atom moved. All the others leave it out. In our tests on six compounds, our DFT code and VASP differed by 0.01 eV per atom on average in the coupling's effect on the formation energy.", "The hull is built from a list of measured and predicted phases of these elements, in the same method. Most of those were relaxed by a learned potential and then loosely by DFT, which in a few left the potential's cell as it was.", "In our tests the cohesive energies of 22 transition metals missed by 0.4 eV per atom on average, and a compound carries its elements' errors in proportion.", "Without spin–orbit coupling, which lowers free atoms of Tl, Pb, Bi and Po, the cohesive energy is too high.", "The formation energy is relative to bcc Cs, hcp Tl, hcp Sc (ferromagnetic in r²SCAN+rVV10, unlike the real metal; the moments lower that metal by about 40 meV per Sc atom) and solid I₂.", "The gap of a halide in r²SCAN+rVV10 is typically 25 to 35% too narrow, by our tests.", "With spin–orbit coupling a gap in r²SCAN+rVV10 is usually too narrow, so it needn't be nearer the real one than the gap without."], "structure": {"cell": {"a": 8.91, "c": 19.774}, "sites": [["Cs", "6c", 0, 0, 0.246], ["Tl", "3a", 0, 0, 0], ["Sc", "3b", 0, 0, 0.5], ["I", "18f", 0.0372, 0.4493, 0.25]], "relaxed_in": "r²SCAN+rVV10", "before_relaxation": {"source": "a calculated one from the Open Quantum Materials Database", "space_group": "R-3", "cell": {"a": 9.041, "c": 20.264}, "sites": [["Cs", "6c", 0, 0, 0.2442], ["Tl", "3a", 0, 0, 0], ["Sc", "3b", 0, 0, 0.5], ["I", "18f", 0.0408, 0.4485, 0.2493]]}}, "values": {"formation_energy_eV_per_atom": -1.438, "energy_above_hull_meV_per_atom": 33, "cohesive_energy_eV_per_atom": 3.12, "band_gap_eV": 2.59, "gap_is_direct": false, "least_direct_gap_eV": 2.63, "density_g_per_cm3": 4.68, "volume_Å3_per_atom": 45.31, "magnetic_order": "none", "formation_energy_with_spin_orbit_eV_per_atom": -1.409, "band_gap_with_spin_orbit_eV": 2.41, "least_direct_gap_with_spin_orbit_eV": 2.41, "dimensions_of_bonding": 3, "is_polar": false, "nearest_neighbours_Å": {"Sc–I": 2.88, "Tl–I": 3.36, "Cs–I": 3.85}, "neighbours": {"Cs": "9 I (3 at 3.85, 3 at 4.12 and 3 at 4.35 Å) [3 more I at 5.08 Å]", "Tl": "6 I at 3.36 Å [TlI₆ octahedron, angles 82 to 98°]", "Sc": "6 I at 2.88 Å [ScI₆ octahedron]", "I": "1 Sc at 2.88 Å, 1 Tl at 3.36 Å (Sc–I–Tl 156°) and 3 Cs (1 at 3.85, 1 at 4.12 and 1 at 4.35 Å)"}, "lowest_mixture_of_other_formulas": [{"formula": "Cs3Sc2I9", "space_group": "P6_3/mmc", "share_of_atoms": 0.467, "formation_energy_eV_per_atom": -1.636, "structure_is_from": "the Materials Project"}, {"formula": "Cs3ScI6", "space_group": "P4_2/m", "share_of_atoms": 0.333, "formation_energy_eV_per_atom": -1.688, "structure_is_by_analogy": true}, {"formula": "TlI", "space_group": "Cmcm", "share_of_atoms": 0.2, "formation_energy_eV_per_atom": -0.724, "structure_is_from": "the Materials Project"}], "energy_above_that_mixture_meV_per_atom": 33}, "notes_on_the_results": {"notes": ["Through its 6 I, Tl shares corners with 6 Sc. Through its 6 I, Sc shares corners with 6 Tl. That count leaves out Cs.", "Another structure of this formula, one from the Materials Project in space group Fm-3m, lies 13 meV per atom above the crystal.", "No moments survive from a start with parallel spins.", "The band gap is indirect, from a point near k = (0, 0, 0.4) to the zone-boundary point k = (0.5, 0, 0.5). The least direct gap lies at the zone-boundary point k = (0.5, 0, 0.5). Here k is in the reciprocal axes of the conventional cell."], "on_the_method": {"known_error": "On compounds with a large volume per atom in our tests, it missed measured formation enthalpies by 0.06 eV per atom and volumes by 1.7% on average. Its competing phases and elements may have used any of our builds. Put on one zero, their energies agreed within 0.13 meV per atom in nine of ten, but about one magnetic run in fifty ended in another state."}}, "run_times": {"relaxation_and_ground_state": ["The learned potential PET-MAD, first guess at the structure, which DFT may not use (10 atoms): 11 s on 4 vCPUs (Intel Xeon).", "Our DFT code, r²SCAN+rVV10 single point, 2 runs (10 atoms): 7 s (16 k-points) and 13 s (3×3×3 k-mesh, spin-polarised) on 4 vCPUs (Intel Xeon).", "Our DFT code, r²SCAN+rVV10 relaxation, 2 runs (10 atoms): 4 s (98 k-points, 2 steps) and 6 s (3×3×3 k-mesh, 7 steps) on 16 vCPUs (AMD EPYC).", "Our DFT code, r²SCAN+rVV10 single point with band energies, 2 runs (10 atoms, 3×3×3 k-mesh): 10 s (bands at 44 k-points) and 12 s (bands at 41 k-points) on 16 vCPUs (Intel Xeon).", "Our DFT code, r²SCAN+rVV10+SOC single point with band energies, 2 runs (10 atoms, 16 k-points): 9 s (bands at 10 k-points) and 15 s (with a search for the band edges over many further k-points) on 16 vCPUs (Intel Xeon).", "Together these used 17 vCPU-minutes."]}}